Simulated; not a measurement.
{"formula": "Y2Mo3O12", "space_group": "Pba2", "property": "point defect", "of": {"defect": "Y vacancy", "site": ["Y", "4c", 0.1878, 0.5038, 0.4744]}, "method": {"name": "r²SCAN supercell at one k-point, searched from several starting structures in PBEsol, corrected for its size, and set against HSE06's band edges", "program": "VASP 6.6.1, with our DFT code for the band edges and the permittivity, and pydefect 0.10.1 for the correction"}, "notes": ["Each charge's spin was chosen at a k-point that splits degenerate levels, and in PBEsol unless another came close there, so a higher one may be the true one. Only the nearest neighbours are listed, so longer bonds may be left out.", "The remaining notes are on the crystal's structure and ground state.", "A real form can lie above another if it is made at high pressure or temperature. DFT can also misrank two forms, as r²SCAN puts rutile above anatase, and hcp Co above bcc.", "In a wide-gap oxide of Ti, V, Nb, Ta, Mo or W, the gap in r²SCAN is typically 0 to 15% below the measured edge of absorption, by our tests."], "caution": "Some of these results are doubtful; see the notes after them.", "structure": {"cell": {"a": 10.319, "b": 10.353, "c": 10.601}, "sites": [["Y", "4c", 0.0067, 0.1876, 0], ["Y", "4c", 0.1878, 0.5038, 0.4744], ["Mo", "4c", 0.0026, 0.7937, 0.38], ["Mo", "4c", 0.205, 0.5119, 0.0936], ["Mo", "4c", 0.2422, 0.7563, 0.7368], ["O", "4c", 0.0065, 0.3726, 0.4284], ["O", "4c", 0.0224, 0.1951, 0.2166], ["O", "4c", 0.1188, 0.1168, 0.4566], ["O", "4c", 0.1141, 0.3854, 0.0278], ["O", "4c", 0.122, 0.8291, 0.8306], ["O", "4c", 0.1279, 0.9945, 0.0476], ["O", "4c", 0.1446, 0.1807, 0.837], ["O", "4c", 0.1546, 0.665, 0.0419], ["O", "4c", 0.1589, 0.8475, 0.4185], ["O", "4c", 0.1695, 0.6421, 0.6363], ["O", "4c", 0.1823, 0.3746, 0.6427], ["O", "4c", 0.1921, 0.5105, 0.2583]], "relaxed_in": "r²SCAN", "starting_structure": "a measured one from the Crystallography Open Database"}, "values": {"stable_charges": null, "transition_levels": null, "formation_energy_with_fermi_level_at_valence_band_top_eV": null, "formation_energy_with_fermi_level_in_mid_gap_eV": null}, "ground_state": {"method": "r²SCAN", "program": "our DFT code", "energy_above_hull_meV_per_atom": 7, "magnetic_order": "none"}, "notes_on_the_results": {"notes": ["Charges from +3 to −3 were calculated, in a supercell of 68 atoms whose images lie 10.3 Å apart. There, at one mean-value k-point, away from Γ, VASP relaxed 71 defect structures with PBEsol, and then, with r²SCAN, the best at each charge that the defect held. A relaxation stops, often at its first step in the second functional, once it is predicted to gain under 4 meV more in the first or 8 meV in the second, and that gain is counted. One that runs out of steps may have up to 50 meV left. The size correction (after Kumagai and Oba) uses a static permittivity of 8.2 to 8.4 by axis. Of two sites it is on the one that is lowest at a charge of −3, by 0.03 eV in PBEsol. Its other charges were started only there, and on another site its levels may differ.", "The band edges are HSE06's, by our DFT code, 5.0 eV apart. Aligned by the mean electrostatic potential, HSE06's valence-band top lies 0.70 eV below r²SCAN's, and its conduction-band bottom 0.36 eV above r²SCAN's, whose gap is 3.97 eV with the supercell's settings. Unless it is said below, a deep level stays put while those edges move, so its depth changes by that edge's shift.", "The defect's levels aren't settled, since at a charge of +3 and +2 the whole cell rearranged. Started from the same rearrangement, the perfect supercell gains nothing that matters in PBEsol, so the rearrangement is the defect's own, and reaches too far for this cell.", "The study goes on without counting those runs of the defect, so none of the numbers below is settled. As the Fermi level rises through the gap, the defect's charge goes from +3 to +1, then 0, then −3. (+3/+1) isn't settled: at a charge of +2, a state that holds its electron may be missing. Whatever that state's energy, the charges +3 and +1 cross 0.64 eV above the valence-band top and 4.39 eV below the conduction-band bottom. The charge of +1 may not be stable at all, since the state at a charge of +2 may lie lower. (+1/0) lies 1.31 eV above the valence-band top and 3.72 eV below the conduction-band bottom. (0/−3) lies 2.43 eV above the valence-band top and 2.60 eV below the conduction-band bottom. It takes more than one electron at once (negative U), and there the charge −1 lies 0.22 eV higher and −2 lies 0.13 eV higher with its hole self-trapped (and its self-interaction taken out).", "At a charge of −3, its 7 nearest O (at first 2.23 to 2.43 Å away) move by 0.2 to 0.4 Å outwards. At a charge of 0, with one unpaired electron and 94% of the atoms' spin on two O, one O atom nearby moves 2.1 Å, and then has 1 O at 1.36 Å, while one other O atom moves 2.0 Å towards the site. At a charge of +1, with two unpaired electrons and 94% of the atoms' spin on two O, one O atom nearby moves 2.2 Å towards the site, and then has 1 Mo at 1.69 Å, while one other O atom moves 2.1 Å towards the site, and two O have formed a bond of 1.22 Å. At a charge of +3, one O atom nearby moves 2.8 Å towards the site, and then has 1 O at 1.59 Å and 1 Mo at 1.91 Å, while 3 other O atoms move 2.0 to 2.4 Å, and 3 atoms have between them formed 2 O–O bonds of 1.35 to 1.43 Å.", "Formation energy, not settled: 5.08 eV with the Fermi level in mid-gap (2.75 eV at the valence-band top and −2.47 eV at the conduction-band bottom), under the conditions of growth that favour the defect most, with a chemical potential, counted from the element at 0 K, of −8.81 eV for Y, in equilibrium with O₂ gas at 1000 K and 1 bar and solid Y₂Mo₄O₁₅ from the Materials Project. Under the conditions that favour it least, it costs 2.27 eV more. Where the energy is below zero, the defect would form until it had moved the Fermi level.", "At a charge of −1 the defect can capture a hole from the valence-band top, which frees 2.65 eV. Its luminescence isn't settled, since its levels aren't, so these numbers are only for information. The atoms then move, by 10.1 amu^½ Å in mass-weighted distance, and give 1.78 eV to phonons, so the emission peaks at 0.87 eV. Of that relaxation, 0.28 eV is the correction for the cell's size, mostly for the ions' polarisation beyond it. The motion and its forces are only those within the cell. By the forces that set off that motion, the phonons' mean energy is 39 meV, and so the Huang–Rhys factor is 46. That makes the band 0.62 eV wide at half its height in the cold, and 0.78 eV at 300 K. The two states' parabolas cross 0.11 eV up, which is the classical barrier to capture without light. Any error in HSE06's gap passes into these energies. This capture is at the level (0/−1), 2.65 eV above the valence-band top and 2.38 eV below the conduction-band bottom. That isn't among the levels above, since the state at a charge of −1 misses being stable by 0.22 eV where it comes nearest. In that state, one O atom nearby moves 1.4 Å, and then has 1 O at 1.47 Å, while 3 other O atoms move 0.8 to 1.2 Å.", "At a charge of +3, +2, +1 and −1 at least one starting structure didn't settle, or rearranged the whole cell, and is left out. At a charge of −1 or above, the vacancy's holes can bond the anions around it in many ways. So further starting structures brought those anions together, or moved one towards the empty site. The most promising new structures, if any, were also relaxed in r²SCAN, and count where it finds them clearly lower. A still lower one isn't ruled out.", "These further numbers aren't settled. States at a charge of +3 and +2 aren't counted, since the whole cell rearranged. If they are counted, then by r²SCAN's own states, at +3, +2, +1, 0, −1, −2 and −3, without the trapped one, (+3/+2) lies 0.36 eV above the valence-band top, and (+2/0) lies 1.34 eV above the valence-band top.", "The remaining notes are on the crystal's structure and ground state.", "The crystal lies 7 meV per atom above another structure of this formula, one built by analogy with a form of Sm₂Mo₃O₁₂, in space group C2/c."], "on_the_method": {"known_error": "This sort of defect wasn't checked systematically, but donors' levels deeper than 0.1 eV were 0.4 eV from measured ones on average, and anion vacancies' 0.6 eV; formation energies were 0.5 eV off for Schottky and Frenkel pairs, nearly all in halides, and a like calculation of neutral oxygen vacancies was 0.8 eV off."}}, "run_times": {"this_property": ["Our DFT code, r²SCAN single point (68 atoms, 3×3×3 k-mesh): 26 s on 16 vCPUs (AMD EPYC).", "Our DFT code, HSE06 single point with band energies (68 atoms, 4 k-points, bands at 2 k-points): 5.6 min on 32 vCPUs (AMD EPYC).", "Our DFT code, r²SCAN single point with band energies (68 atoms, 3×3×3 k-mesh, bands at 4 k-points): 28 s on 16 vCPUs (AMD EPYC).", "Our DFT code, r²SCAN DFPT Γ-point phonons, permittivity and Born charges with their ground state (68 atoms, 3×3×3 k-mesh, further k-points of its own for the field's response): 20 min on 16 vCPUs (AMD EPYC).", "pydefect, finite-size charge corrections, 89 runs: 2 to 5 s each on 4 vCPUs, summing to 3.5 min.", "Its runs, timed or not, include those on the perfect crystal, and any on an element, but not those behind its hull of competing phases."]}}